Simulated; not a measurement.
{"formula": "Zn2Si2SbAs3", "space_group": "C2", "property": "point defect", "of": {"defect": "C on As's site", "site": ["As", "2b", 0, 0.755, 0.5]}, "method": {"name": "HSE06 supercell at one k-point, with the atoms held where r²SCAN left them after a search in PBEsol, and corrected for its size", "program": "VASP 6.6.1, with our DFT code for the band gap and the permittivities, and pydefect 0.10.1 for the correction"}, "notes": ["Charges from +1 to −1 were calculated, in a supercell of 48 atoms whose images lie 10.6 Å apart. There, at one mean-value k-point, away from Γ, VASP relaxed twelve defect structures with PBEsol, and then, with r²SCAN, the best at each charge that the defect held. A relaxation stops, often at its first step in the second functional, once it is predicted to gain under 4 meV more in the first or 8 meV in the second, and that gain is counted. One that runs out of steps may have up to 50 meV left. The size correction (after Kumagai and Oba) uses a static permittivity of 13.1 to 13.9 by axis. Of two sites it is on the one that is lowest at a charge of −1, by 0.30 eV in PBEsol. Its other charges were started only there, and on another site its levels may differ.", "Only the nearest neighbours are listed, so longer bonds may be left out.", "A shallow level's depth isn't the hybrid's own, since the model takes its mass and permittivity from the study in r²SCAN."], "caution": "Some of these results are doubtful; see the notes after them.", "values": {"host_band_gap_eV": 1.38, "stable_charges": [0, -1], "transition_levels": [{"charges": "0/-1", "above_valence_band_eV": 0.02, "below_conduction_band_eV": 1.36, "kind": "shallow acceptor"}]}, "structure": {"cell": {"a": 12.498, "b": 5.71, "c": 5.738, "beta": 116.67}, "sites": [["Zn", "4c", 0.1306, 0, 0.8673], ["Si", "4c", 0.1291, 0.5255, 0.3906], ["Sb", "2a", 0, 0.2702, 0], ["As", "2b", 0, 0.755, 0.5], ["As", "4c", 0.2499, 0.2658, 0.7359]], "relaxed_in": "r²SCAN", "starting_structure": "a calculated one, made by putting other elements into a structure from the Materials Project or the Crystallography Open Database and relaxing it with the learned potential PET-OMat"}, "ground_state": {"method": "r²SCAN", "program": "our DFT code", "energy_above_hull_meV_per_atom": 32, "magnetic_order": "none"}, "notes_on_the_results": {"notes": ["VASP then ran HSE06 on two of the defect's structures and on the perfect cell, with the atoms held. Those are the states that were stable in r²SCAN or might become so, and the hybrid hasn't tested any other charge. The valence-band top is the perfect cell's highest level, moved by r²SCAN's step from its k-point to the true top, and the gap of 1.4 eV is HSE06's by our DFT code. These values leave out spin–orbit coupling, which narrows the ground state's gap by 0.09 eV.", "As the Fermi level rises through the gap, the defect's charge goes from 0 to −1. (0/−1) is shallow: no deeper state of its hole was found, and a hydrogen-like model with a calculated band mass of 0.3 free-electron masses binds it by roughly 0.022 eV. No positive state was found to be stable in the gap.", "Counting from the valence-band top, the study from r²SCAN's energies, in the same gap, has (0/−1) shallow, about 0.022 eV from the valence-band top by a hydrogen-like model.", "At a charge of −1, it has 2 Si at 1.86 Å and 2 Zn at 2.08 Å, where As had 2 Si at 2.37 Å and 2 Zn at 2.44 Å.", "In HSE06 some of the charge is in a band at a charge of 0, so that state is left out.", "These further numbers aren't settled. A state at a charge of 0 isn't counted, since some of the charge is in a band. If it is counted, then by HSE06's own states, at 0 and −1, (0/−1) lies 0.00 eV above the valence-band top. The energy of so spread a hole depends on the cell. At its one k-point, the perfect crystal's highest filled level lies 0.24 eV below the valence-band top, and the hole gains up to 0.12 eV by exchange with itself.", "The remaining notes are on the crystal's structure and ground state.", "Without spin–orbit coupling, a narrow gap in r²SCAN of a compound of Sb, Te, Hg or Tl can be too wide as well as too narrow."], "on_the_method": {"known_error": "Only two deep acceptors' levels were checked, which were 0.06 and 0.13 eV deeper than measured."}}, "run_times": {"this_property": ["Our DFT code, r²SCAN single point (8 atoms, 48 k-points): 6 s on 4 vCPUs (AMD EPYC 9R45).", "Our DFT code, HSE06 single point with band energies (8 atoms, 75 k-points, bands at 2 k-points): 1.7 min on 16 vCPUs (AMD EPYC).", "Our DFT code, r²SCAN single point with band energies (8 atoms, 5×5×5 k-mesh, bands at 4 k-points): 13 s on 4 vCPUs (Intel Xeon 6975P-C).", "Our DFT code, r²SCAN DFPT Γ-point phonons, permittivity and Born charges with their ground state (8 atoms, 128 k-points, 432-point k-mesh for the density and further k-points of its own for the field's response): 4.8 min on 16 vCPUs (AMD EPYC).", "pydefect, finite-size charge corrections, 13 runs: 2 to 4 s each on 4 vCPUs (AMD EPYC), summing to 38 s.", "Its runs, timed or not, include those on the perfect crystal, and the semilocal search for the defect's structures."]}}